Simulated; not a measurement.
{"formula": "EuGeTeO6", "space_group": "P312", "property": "magnetic ground state among collinear orders", "method": {"name": "r²SCAN", "program": "dft", "known_error": "On compounds whose moments are Eu's in our tests, it told rightly whether a magnet has a net moment or is an antiferromagnet in 40 of 65, gave a net moment to 25 of the 51 antiferromagnets, and gave moments to all 6 that have no magnetic order. Its competing phases and elements may have used any of our builds. Put on one zero, their energies agreed within 0.13 meV per atom in nine of ten, but about one magnetic run in fifty ended in another state."}, "notes": ["The moments are spins alone, and a site's is that within a sphere whose radius is about 0.4 of its atom's shortest bond.", "The values with spin–orbit coupling rest on a further run, with no atom moved and the spins started along c. All the others leave it out.", "r²SCAN can make the volume of a compound of divalent Eu 5% too small.", "Going by its formulas, the lowest mixture of competing phases holds more trivalent Eu than the crystal does. r²SCAN binds that ion too weakly, and so puts the crystal too low against that mixture, by up to about 70 meV per atom.", "r²SCAN can choose the wrong magnetic order in a metal."], "caution": "Some of these results are doubtful; see the notes after them.", "structure": {"cell": {"a": 5.112, "c": 5.316}, "sites": [["Eu", "1a", 0, 0, 0], ["Ge", "1d", "1/3", "2/3", 0.5], ["Te", "1f", "2/3", "1/3", 0.5], ["O", "6l", 0.0067, 0.3816, 0.703]], "relaxed_in": "r²SCAN", "starting_structure": "a calculated one from the Open Quantum Materials Database"}, "values": {"magnetic_order": "antiferromagnetic", "kind_of_order_is_decided_in_this_method": false, "net_moment_μB_per_formula_unit": 0.0, "site_moments_μB": {"Eu": [6.62, -6.62]}, "with_spin_orbit": {"sizes_of_spin_moments_μB": {"Eu": 6.58}}, "without_it_on_the_same_k_points": {"sizes_of_spin_moments_μB": {"Eu": 6.62}}, "list_of_orders": [{"order": "the ground state's order (spins opposed in none of the Eu–Eu pairs at 5.11 Å and all at 5.32 Å)", "energy_meV_per_magnetic_atom": -4.2}, {"order": "spins opposed in 2/3 of the Eu–Eu pairs at 5.11 Å and none at 5.32 Å", "energy_meV_per_magnetic_atom": -3.0}, {"order": "spins opposed in 2/3 of the Eu–Eu pairs at 5.11 Å and all at 5.32 Å", "energy_meV_per_magnetic_atom": -2.6}, {"order": "spins opposed in 2/3 of the Eu–Eu pairs at 5.11 Å and half at 5.32 Å", "energy_meV_per_magnetic_atom": -2.3}, {"order": "parallel spins", "energy_meV_per_magnetic_atom": 0}]}, "ground_state": {"method": "r²SCAN", "program": "dft", "energy_above_hull_meV_per_atom": 30}, "notes_on_the_results": {"notes": ["By their coarse meshes of k-points, the list's energies can be several meV off.", "The magnetic order is undecided, since the lowest states are too close to rank with confidence. One of them has a net moment of 6.9 μB per formula unit, and the values are for another. Spins are parallel out to 5.11 Å, and opposed in all of the Eu–Eu pairs at 5.32 Å and in all at 7.37 Å. The spins form alternating (001) layers, 5.3 Å apart.", "This is the lowest state found from seven collinear starts. The list's distances and energies, per Eu, are from rougher runs with fewer k-points, on the structure relaxed from parallel spins. With the full k-points, and relaxed only where that promised a gain, this state lies 1.2 meV per Eu below parallel spins. Relaxing this order promised next to no gain, so its structure is the one to which the parallel start relaxed.", "r²SCAN puts europium's filled 4f states too high, which often closes a gap. In that functional the crystal's electrons nearly fill whole bands, so the real one may well be a semiconductor."]}}